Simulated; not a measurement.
{"formula": "AuScO2", "space_group": "R-3m", "property": "infrared spectrum", "method": {"name": "r²SCAN, from the harmonic vibrations at Γ and the Born charges", "program": "dft", "known_error": "In our tests of r²SCAN on 200 measured infrared and Raman lines of 41 crystals, half of the frequencies were within 1.6% and nine in ten within 7%, soft ones worst, but no intensity was compared with a measurement."}, "notes": ["By symmetry, the optical modes are A1g + Eg, seen in Raman spectra alone; and 2A2u + 2Eu, seen in infrared spectra alone.", "Only a few kinds of bond are examined in naming a mode's motion, so it may also stretch others.", "The lines are at their harmonic, transverse frequencies. Stability away from Γ wasn't calculated. Intensities are areas, averaged over directions and for a mole of the formula as it's written. A relative one has the largest as 100, and is null where symmetry forbids the line. Brackets give the direction of the field that is absorbed. Only the main shares of the kinetic energy are given.", "The values leave out spin–orbit coupling.", "The remaining notes are on the crystal's structure and ground state.", "In our tests on compounds of Rh, Ir, Pd, Pt or Au with oxygen or a halogen, the gap in r²SCAN was typically 30 to 50% narrower than HSE06's, which may itself be too wide.", "With spin–orbit coupling a gap in r²SCAN is usually too narrow, so it needn't be nearer the real one than the gap without."], "structure": {"cell": {"a": 3.236, "c": 18.255}, "sites": [["Au", "3a", 0, 0, 0], ["Sc", "3b", 0, 0, 0.5], ["O", "6c", 0, 0, 0.112]], "relaxed_in": "r²SCAN", "starting_structure": "a calculated one from the Open Quantum Materials Database"}, "values": {"infrared_active_lines": 4, "strongest_line_cm-1": 362, "its_intensity_km_per_mol": 2053, "total_intensity_km_per_mol": 3357, "highest_polar_longitudinal_frequency_cm-1": 696, "lines": [{"frequency_cm-1": 113, "symmetry": "Eu (⊥ c)", "relative_intensity": 1, "raman_active": false, "kinetic_energy": "Sc 53%, Au 28%, O 19%"}, {"frequency_cm-1": 280, "symmetry": "A2u (∥ c)", "relative_intensity": 4, "raman_active": false, "kinetic_energy": "Sc 76%, Au 22%"}, {"frequency_cm-1": 362, "symmetry": "Eu (⊥ c)", "relative_intensity": 100, "raman_active": false, "kinetic_energy": "O 69%, Sc 30%", "motion": "stretches Sc–O"}, {"frequency_cm-1": 391, "symmetry": "Eg", "relative_intensity": null, "raman_active": true, "kinetic_energy": "O 100%", "motion": "stretches Sc–O"}, {"frequency_cm-1": 535, "symmetry": "A2u (∥ c)", "relative_intensity": 58, "raman_active": false, "kinetic_energy": "O 87%", "motion": "stretches Au–O and Sc–O"}, {"frequency_cm-1": 667, "symmetry": "A1g", "relative_intensity": null, "raman_active": true, "kinetic_energy": "O 100%", "motion": "stretches Au–O"}]}, "ground_state": {"method": "r²SCAN", "program": "dft", "energy_above_hull_meV_per_atom": 18, "magnetic_order": "none"}, "notes_on_the_results": {"notes": ["The Born charges, as means over directions and each element's atoms, are 0.76 for Au, 4.14 for Sc and −2.45 for O. A line's dipole needn't follow from the mean Born charges, since their principal values run from 0.18 to 1.91 for Au."]}, "run_times": {"this_property": ["r²SCAN DFPT Γ-point phonons, permittivity and Born charges with their ground state (4 atoms, 338 k-points, further k-points of its own for the field's response): 30 s on 4 vCPUs (AMD EPYC)."]}}